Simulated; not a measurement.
{"formula": "Sb2O2(SO4)", "space_group": "P2_12_12", "property": "piezoelectric response", "method": {"name": "r²SCAN+rVV10, from the Berry phases and stresses of strained cells, the Born charges and the vibrations at Γ, at 0 K, with the response to a field in r²SCAN", "program": "dft", "known_error": "In our tests of r²SCAN on three crystals like wurtzite, d₃₃ was 2 to 20% from the measured one, and a soft crystal's coefficients, or those whose electrons' and atoms' parts largely cancel, can be much further off."}, "notes": ["The coefficients are the independent ones of one domain, in Voigt's notation, with x along a and y in the plane of a and b. e is for a held strain, and d for a free crystal. Both change sign in the inverted crystal.", "The values leave out spin–orbit coupling.", "The remaining notes are on the crystal's structure and ground state.", "The gap in r²SCAN+rVV10 is typically 20 to 30% too narrow, by our tests.", "With spin–orbit coupling a gap in r²SCAN+rVV10 is usually too narrow, so it needn't be nearer the real one than the gap without."], "values": {"largest_longitudinal_e_C_per_m2": 0.19, "largest_longitudinal_d_pC_per_N": 4.0, "largest_shear_d_pC_per_N": 16.8, "size_of_hydrostatic_d_pC_per_N": 0.0, "largest_longitudinal_g_mV_m_per_N": 33.9, "largest_thickness_coupling_k2_percent": 0.7, "largest_shear_thickness_coupling_k2_percent": 2.6, "largest_clamped_film_e31f_C_per_m2": 0.27, "largest_harvesting_figure_GPa": 1.3, "e_C_per_m2": {"e14": 0.04, "e25": -0.27, "e36": -0.26}, "d_pC_per_N": {"d14": 4.3, "d25": -16.8, "d36": -8.1}, "elastic_constants_GPa": {"C11": 70.4, "C12": 17.4, "C13": 10.7, "C22": 74.9, "C23": 18.4, "C33": 36.4, "C44": 9.3, "C55": 16.1, "C66": 31.4}}, "structure": {"cell": {"a": 4.993, "b": 10.84, "c": 4.956}, "sites": [["Sb", "4c", 0.1338, 0.3143, 0.2059], ["S", "2a", 0, 0, 0.191], ["O", "4c", 0.0073, 0.7497, 0.8648], ["O", "4c", 0.0433, 0.1089, 0.3636], ["O", "4c", 0.239, 0.9824, 0.0154]], "relaxed_in": "r²SCAN+rVV10", "starting_structure": "a guess, made by putting other elements into another crystal's structure, and relaxing or resizing it with learned potentials"}, "ground_state": {"method": "r²SCAN+rVV10", "program": "dft", "energy_above_hull_meV_per_atom": 0, "magnetic_order": "none"}, "notes_on_the_results": {"notes": ["The longitudinal e is largest in size along (x, y, z) = (0.58, 0.58, 0.58), at −0.19 C/m². Of that, −0.02 comes from the electrons with the atoms held, and −0.17 from the atoms' shifts, to which the vibration at 125 cm⁻¹ (64% O, 20% Sb and 16% S, by kinetic energy) gives −0.13.", "A plate's most nearly longitudinal thickness vibration has a coupling k² of up to 0.7%, with the plate's normal along (x, y, z) = (0.47, 0.43, 0.77). Along it, the static permittivity with the cell held is 11.0, and the stiffness against stretching is 45 GPa. A shear thickness vibration's k² is up to 2.6%, with the normal along (x, y, z) = (0.00, 0.49, 0.87). Its motion is along (x, y, z) = (1.00, 0.00, 0.00), with an e of 0.22 C/m² in size and a stiffness at zero field of 19.7 GPa. The static permittivity along that normal is 10.9.", "In a film that its substrate holds in the plane, the transverse coefficient e₃₁,f, which is the charge on its faces for a stretch in the plane, is up to 0.27 C/m² in size, with the film's normal along b. With that normal, e₃₁,f is −0.27 C/m² for a stretch along (x, y, z) = (0.71, 0.00, 0.71), against +0.27 for one across that. Of the −0.27, −0.10 comes from the electrons with the atoms held, and −0.17 from the atoms' shifts, to which the vibration at 125 cm⁻¹ (64% O, 20% Sb and 16% S, by kinetic energy) gives −0.33. The harvesting figure e₃₁,f²/ε is up to 1.3 GPa, with the normal along c, where e₃₁,f is 0.26 C/m² in size and the film's relative permittivity is 5.5.", "In size, the largest longitudinal d is 4.0 pC/N, along (x, y, z) = (0.58, 0.58, 0.58). The largest voltage coefficient g of a plate with electrodes on its faces, which is d over the free crystal's permittivity, both along its normal, is 33.9 mV m/N, along (x, y, z) = (0.58, 0.41, 0.71). The largest shear coefficient of any cut is 16.8 pC/N in size, with the field along b, and the shear in the plane normal to the field. The crystal isn't polar, so an equal pressure on all sides gives no polarisation."]}, "run_times": {"this_property": ["r²SCAN+rVV10 finite-difference Γ-point phonons with their ground state (18 atoms, 48 k-points): 2.1 min on 16 vCPUs (AMD EPYC).", "r²SCAN DFPT permittivity and Born charges with their ground state (18 atoms, 48 k-points, further k-points of its own for the field's response): 16 s on 16 vCPUs (AMD EPYC).", "r²SCAN+rVV10 single point with Berry-phase polarisation, 4 runs (18 atoms, 75 k-points): 20 to 22 s each on 4 vCPUs (AMD EPYC), summing to 83 s.", "r²SCAN+rVV10 single point with Berry-phase polarisation, 3 runs (18 atoms, 75 k-points): 8 to 10 s each on 16 vCPUs (AMD EPYC), summing to 27 s.", "Together these used 51 vCPU-minutes."]}}